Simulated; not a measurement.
{"formula": "C11H13N2O2PS", "space_group": "P-1", "property": "effective masses", "method": {"name": "r²SCAN+rVV10 without spin–orbit coupling or phonons, as the bare bands' conductivity masses, averaged over each edge's carriers at 300 K", "program": "The DFT code and BoltzTraP2 26.3.1"}, "notes": ["A carrier's mass is the harmonic mean over directions.", "The distance to the next band is the least at one k-point, among the states within 0.1 eV of the edge.", "A density-of-states mass gives the effective density of states at 300 K, and can lie under the conductivity mass where a band isn't parabolic.", "Values are capped at 50 mₑ. A heavier mass is only rough, and the interpolation's noise can make it far too light.", "Coordinates of k are in the reciprocal axes of the conventional cell.", "The remaining notes are on the crystal's structure and ground state.", "In a crystal of molecules, the gap in r²SCAN+rVV10 was typically 35 to 45% narrower than by G₀W₀ in our tests."], "structure": {"cell": {"a": 6.813, "b": 9.796, "c": 10.185, "alpha": 61.21, "beta": 77.49, "gamma": 83.14}, "sites": [["C", "2i", 0.1048, 0.254, 0.059], ["C", "2i", 0.1094, 0.1044, 0.1824], ["C", "2i", 0.1123, 0.657, 0.601], ["C", "2i", 0.2045, 1.0008, 0.8309], ["C", "2i", 0.2073, 0.9304, 0.4411], ["C", "2i", 0.2241, 0.0751, 0.2935], ["C", "2i", 0.2198, 0.3702, 0.0436], ["C", "2i", 0.3102, 0.1417, 0.693], ["C", "2i", 0.3154, 0.5745, 0.6167], ["C", "2i", 0.343, 0.1933, 0.2726], ["C", "2i", 0.3429, 0.3396, 0.1482], ["H", "2i", 0.0003, 0.5828, 0.6061], ["H", "2i", 0.0118, 0.2774, 0.976], ["H", "2i", 0.0576, 0.6888, 0.6915], ["H", "2i", 0.2045, 1.0021, 0.9376], ["H", "2i", 0.2137, 0.4862, 0.9485], ["H", "2i", 0.2735, 0.8921, 0.8371], ["H", "2i", 0.3022, 0.4652, 0.7228], ["H", "2i", 0.3614, 0.1178, 0.597], ["H", "2i", 0.3681, 0.5464, 0.5236], ["H", "2i", 0.4264, 0.646, 0.6166], ["H", "2i", 0.4313, 0.184, 0.7177], ["H", "2i", 0.4339, 0.167, 0.3573], ["H", "2i", 0.4328, 0.431, 0.1348], ["P", "2i", 0.0615, 0.7981, 0.3051], ["O", "2i", 0.1584, 0.2674, 0.6519], ["O", "2i", 0.2675, 0.9225, 0.5499], ["N", "2i", 0.001, 0.9843, 0.1987], ["N", "2i", 0.1177, 0.8032, 0.4557], ["S", "2i", 0.2601, 0.6911, 0.2205]], "relaxed_in": "r²SCAN+rVV10", "starting_structure": "a measured one from the Crystallography Open Database"}, "values": {"electron_mass_mₑ": 22, "electron_masses_by_direction_mₑ": {"at 13° from [1−1−1]": 14, "at 12° from [01−1]": 23, "at 5° from a": 48}, "electron_density_of_states_mass_mₑ": 11, "effective_density_of_conduction_states_at_300_K_per_cm3": 9.3e+20, "conduction_bottom_at": "zone-boundary point k = (0.5, 0, 0.5)", "distance_to_the_next_conduction_band_eV": 0.01, "hole_mass_mₑ": 6.1, "hole_masses_by_direction_mₑ": {"at 11° from [110]": 3.3, "at 26° from the normal to the bc plane": 5.6, "at 4° from the normal to the ab plane": "over 50"}, "hole_density_of_states_mass_mₑ": 6.7, "effective_density_of_valence_states_at_300_K_per_cm3": 4.3e+20, "valence_top_at": "zone-boundary point k = (0.5, 0, 0)", "distance_to_the_next_valence_band_eV": 0.0}, "ground_state": {"method": "r²SCAN+rVV10", "program": "dft", "energy_above_hull_meV_per_atom": 201, "magnetic_order": "none"}, "notes_on_the_results": {"notes": ["The valence band comes within 0.02 eV of its top at the zone-boundary point k = (0.5, 0, 0.5) too.", "Holes, whose edge lies at the zone-boundary point k = (0.5, 0, 0): 3.34 mₑ at 11° from [110], 5.56 at 26° from the normal to the bc plane and 65 at 4° from the normal to the ab plane, with a harmonic mean of 6.06. Their band comes within 0.02 eV of that edge at the zone-boundary point k = (0.5, 0, 0.5), where the gap counts as direct. Their density-of-states mass, with all bands and valleys, is 6.69 mₑ. At the edge's own wavevector, the next band lies 0.05 eV lower. Among the states within 0.1 eV of the edge, that vertical distance falls to zero.", "The remaining notes are on the crystal's structure and ground state.", "Its volume ends 7% smaller than in the measured structure from which it began. The calculation leaves out thermal and zero-point expansion."], "on_the_method": {"known_error": "We have no test on crystals of molecules or on bands as narrow as its electrons' and holes', whose masses depend strongly on the functional, and whose real carriers often hop as small polarons."}}, "run_times": {"this_property": ["r²SCAN+rVV10 single point with band energies, 6 runs (60 atoms, 24 k-points): from 13 s (bands at 1 k-point) to 1.7 min (bands at 320 k-points) on 16 vCPUs, summing to 4.7 min.", "BoltzTraP2, band interpolation and Boltzmann transport (60 atoms, 6 bands, 306 irreducible k-points): 5 s on 4 vCPUs (AMD EPYC).", "Together these used 75 vCPU-minutes."]}}